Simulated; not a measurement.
{"formula": "YFeF6", "space_group": "R-3", "property": "magnetic ground state among collinear orders", "method": {"name": "r²SCAN+U (U = 2.5 eV on Fe)", "program": "dft", "known_error": "On oxides and halides with a U in our tests, it told rightly whether a magnet has a net moment or is an antiferromagnet in 158 of 184, missed measured ordered moments by 0.3 μB on average, and gave an order to 10 of 11 that really have none. Its competing phases and elements may have used any of our builds. Put on one zero, their energies agreed within 0.13 meV per atom in nine of ten, but about one magnetic run in fifty ended in another state."}, "notes": ["The moments are spins alone, and a site's is that within a sphere whose radius is about 0.4 of its atom's shortest bond.", "In our tests on five chlorides and bromides, the gap in r²SCAN with a U was up to 1.5 eV too narrow. We have tested no fluoride, whose gap may be several eV too narrow."], "caution": "Some of these results are doubtful; see the notes after them.", "values": {"magnetic_order": "antiferromagnetic", "kind_of_order_is_decided_in_this_method": true, "net_moment_μB_per_formula_unit": 0.0, "site_moments_μB": {"Fe": [4.12, -4.12], "F": [0.08, -0.08]}, "list_of_orders": [{"order": "the ground state's order (spins opposed in none of the Fe–Fe pairs at 5.54 Å and all at 5.74 Å)", "energy_meV_per_magnetic_atom": -1.7}, {"order": "spins opposed in 2/3 of the Fe–Fe pairs at 5.54 Å and 1/3 at 5.74 Å", "energy_meV_per_magnetic_atom": -1.7}, {"order": "spins opposed in 2/3 of the Fe–Fe pairs at 5.54 Å and 2/3 at 5.74 Å", "energy_meV_per_magnetic_atom": -0.3}, {"order": "parallel spins", "energy_meV_per_magnetic_atom": 0}]}, "structure": {"cell": {"a": 5.543, "c": 14.29}, "sites": [["Y", "3a", 0, 0, 0], ["Fe", "3b", 0, 0, 0.5], ["F", "18f", 0.0215, 0.4204, 0.2452]], "relaxed_in": "r²SCAN+U (U = 2.5 eV on Fe)", "starting_structure": "a calculated one, made by putting other elements into a structure from the Materials Project or the Crystallography Open Database and relaxing it with the learned potential PET-OMat"}, "ground_state": {"method": "r²SCAN+U", "program": "dft", "energy_above_hull_meV_per_atom": 57}, "notes_on_the_results": {"notes": ["By their coarse meshes of k-points, the list's energies can be several meV off.", "Spins are parallel out to 5.54 Å, and opposed in all of the Fe–Fe pairs at 5.74 Å and in all at 7.98 Å. The spins form alternating (001) layers, 4.8 Å apart.", "This is the lowest state found from five collinear starts. The list's distances and energies, per Fe, are from rougher runs with fewer k-points, on the structure relaxed from parallel spins. With the full k-points, and relaxed only where that promised a gain, this state lies 1.7 meV per Fe below parallel spins. Relaxing this order promised next to no gain, so its structure is the one to which the parallel start relaxed. The list leaves out the state without moments, which lies at +3530."]}}